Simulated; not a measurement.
{"formula": "ScV2O6", "space_group": "Cm", "property": "relaxed structure and formation energy", "method": {"name": "r²SCAN+U (U = 1 eV on V)", "program": "dft", "known_error": "On oxides and halides with a U in our tests, it missed measured formation enthalpies by 0.03 eV per atom and volumes by 1% on average."}, "notes": ["A learned potential took the relaxation's first steps, and DFT finished it. No distortion of lower symmetry was looked for, except any that an order of spins or orbitals brings, so the crystal may be unstable against one.", "The hull is built from a list of measured and predicted phases of these elements, in the same method. Most of those were relaxed by a learned potential and then loosely by DFT, which in a few left the potential's cell as it was.", "The energies of the metals with a U, and of O₂, F₂ and Cl₂, each have a shift that is fitted to measured formation enthalpies.", "A label such as V1 counts that element's sites, in the structure's order.", "The formation energy is relative to hcp Sc (ferromagnetic in r²SCAN+U, unlike the real metal; the moments lower it by about 40 meV per atom), V's fitted energy and O₂'s fitted energy.", "Our list of phases has no other structure of this formula, so none was compared.", "In our tests on six oxides and oxyhalides of Ti or V with one d electron, the gap in r²SCAN with a U was 0.1 to 0.7 eV too narrow in three, but about 0.8 too wide in the three whose measured gaps are only 0.1 to 0.2 eV.", "r²SCAN+U can choose the wrong magnetic order, or give one to a crystal that really has none.", "A U can give moments to a compound with one d electron that really has none, as it does the metal SrVO₃, and VO₂, whose ions really pair."], "caution": "Some of these results are doubtful; see the notes after them.", "values": {"formation_energy_eV_per_atom": -2.809, "energy_above_hull_meV_per_atom": 54, "band_gap_eV": 0.65, "gap_is_direct": false, "least_direct_gap_eV": 0.7, "density_g_per_cm3": 3.35, "volume_Å3_per_atom": 13.36, "magnetic_order": "ferromagnetic", "kind_of_order_is_decided_in_this_method": false, "net_moment_μB_per_formula_unit": 1.0, "dimensions_of_bonding": 3, "is_polar": true, "nearest_neighbours_Å": {"V–O": 1.64, "Sc–O": 2.05}, "neighbours": {"Sc": "6 O at 2.05 to 2.30 Å [ScO₆ octahedron, uneven bonds, angles 73 to 115°; 1 more O at 2.98 Å]", "V1": "5 O at 1.64 to 1.99 Å [VO₅ square pyramid]", "V2": "5 O (1 at 1.66 and 4 at 1.86 to 2.00 Å) [VO₅ square pyramid]", "O1 and O6": "1 V at 1.64 to 1.66 Å and 1 Sc at 2.05 to 2.14 Å (V–O–Sc 147 to 154°)", "O2 and O5": "3 V at 1.86 to 2.00 Å", "O3 and O4": "1 V at 1.71 to 1.86 Å and 2 Sc at 2.06 to 2.30 Å"}, "shortest_distances_of_other_pairs_Å": {"V–V": 3.07, "Sc–V": 3.41, "Sc–Sc": 3.49}, "lowest_mixture_of_other_formulas": [{"formula": "ScVO4", "space_group": "I4_1/amd", "share_of_atoms": 0.667, "formation_energy_eV_per_atom": -3.066, "structure_is_from": "the Materials Project"}, {"formula": "VO2", "space_group": "Pbca", "share_of_atoms": 0.333, "formation_energy_eV_per_atom": -2.459, "structure_is_from": "the Materials Project"}], "energy_above_that_mixture_meV_per_atom": 54}, "structure": {"cell": {"a": 10.081, "b": 3.49, "c": 6.942, "beta": 100.02}, "sites": [["Sc", "2a", 0, 0, 0], ["V", "2a", 0.2388, 0, 0.6653], ["V", "2a", 0.7427, 0, 0.3027], ["O", "2a", 0.0961, 0, 0.7479], ["O", "2a", 0.196, 0, 0.3746], ["O", "2a", 0.3691, 0, 0.8595], ["O", "2a", 0.6008, 0, 0.0916], ["O", "2a", 0.7717, 0, 0.5945], ["O", "2a", 0.8867, 0, 0.2185]], "relaxed_in": "r²SCAN+U (U = 1 eV on V)", "before_relaxation": {"source": "a calculated one from the Alexandria database", "space_group": "Cm", "cell": {"a": 10.425, "b": 3.527, "c": 7.077, "beta": 98.17}, "sites": [["Sc", "2a", 0, 0, 0], ["V", "2a", 0.2504, 0, 0.6666], ["V", "2a", 0.7348, 0, 0.2999], ["O", "2a", 0.1157, 0, 0.7697], ["O", "2a", 0.192, 0, 0.3813], ["O", "2a", 0.3835, 0, 0.8459], ["O", "2a", 0.5909, 0, 0.1031], ["O", "2a", 0.7803, 0, 0.5897], ["O", "2a", 0.8713, 0, 0.1942]]}}, "notes_on_the_results": {"notes": ["The magnetic order is undecided, since the lowest states are too close to rank with confidence.", "Occupations of the d shells' natural orbitals, out of 1 for each spin, with U = 1 eV on V: V1, majority 0.37, 0.36, 0.34, 0.31, 0.23 and minority 0.37, 0.35, 0.32, 0.30, 0.22; V2, majority 0.96, 0.34, 0.29 × 2, 0.26 and minority 0.29, 0.26, 0.23 × 2, 0.10.", "The electrons with a U may settle in several states, and this is the lowest that a search found in this cell.", "The band gap is indirect, from a point near k = (0, 0.48, 0) to Γ. Both edges of the gap belong to the majority spin. The least direct gap within one spin lies at a point near k = (0, 0.51, 0). Here k is in the reciprocal axes of the conventional cell."]}, "run_times": {"relaxation_and_ground_state": ["The learned potential PET-OMat, first guess at the structure, which DFT may not use (9 atoms): 10 s on 4 vCPUs (AMD EPYC).", "r²SCAN+U single point, 9 runs (9 atoms): from 13 s (80 k-points, spin-polarised) to 55 s (192 k-points, spin-polarised, light settings) on 4 vCPUs, summing to 3.5 min.", "r²SCAN+U single point, 10 runs (spin-polarised): from 8 s (18 atoms, 81 k-points, light settings) to 4.9 min (36 atoms, 96 k-points) on 16 vCPUs (AMD EPYC), summing to 9.5 min.", "r²SCAN+U search for the lowest filling of the orbitals, 2 runs (9 atoms, spin-polarised, light settings): 4 s (30 k-points) and 5 s (24 k-points) on 4 vCPUs (AMD EPYC).", "r²SCAN+U relaxation (9 atoms, 162 k-points, spin-polarised, 15 steps): 76 s on 16 vCPUs (AMD EPYC).", "r²SCAN+U single point with band energies, 2 runs (9 atoms, 384 k-points, spin-polarised): 15 s (bands at 15 k-points) and 68 s (bands at 264 k-points) on 16 vCPUs (AMD EPYC).", "Together these used 3.5 vCPU-hours."]}}